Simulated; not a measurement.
{"formula": "C20H15ClN2O", "space_group": "P-1", "property": "Bader charges", "method": {"name": "r²SCAN+rVV10, with Bader's analysis of the density", "program": "our DFT code", "known_error": "In our tests on over 100 crystals, our DFT code's and VASP's mean charges of an element differed by 0.01 e in the median, and by about 0.3 e at most, in perchlorates, where our DFT code's match a calculation with all the electrons."}, "notes": ["Sites are numbered by element in the order of the structure's list, and are given only where an element's atoms differ by 0.05 e or more.", "A Bader charge is not an oxidation state: in a salt it's usually smaller, and in an alloy it also counts how the atoms share the space.", "Our own script averages the atoms' charges, and gives any maximum of the density on a bond between two like atoms of a non-metal or metalloid to those atoms."], "caution": "The crystal's structure or ground state is in some doubt; see the notes after the results.", "values": {"mean_charges_e": {"C": 0.13, "H": 0.14, "O": -1.22, "N": -1.34, "Cl": -0.77}, "charges_of_unlike_sites_e": {"C1": 0.47, "C2": 1.48, "C3": 0.48, "C4": 0.01, "C5": -0.03, "C6": -0.02, "C7": -0.04, "C8": -0.04, "C9": 0.03, "C10": -0.06, "C11": -0.02, "C12": 0.49, "C13": -0.02, "C14": 0.0, "C15": -0.05, "C16": -0.03, "C17": -0.02, "C18": -0.01, "C19": -0.03, "C20": -0.01, "H1": 0.08, "H2": 0.11, "H3": 0.48, "H4": 0.05, "H5": 0.51, "H6": 0.09, "H7": 0.08, "H8": 0.07, "H9": 0.11, "H10": 0.11, "H11": 0.05, "H12": 0.09, "H13": 0.09, "H14": 0.08, "H15": 0.08, "N1": -1.31, "N2": -1.38}, "mean_basin_volumes_Å3": {"C": 10.3, "H": 5.7, "O": 17.5, "N": 12.9, "Cl": 35.9}}, "structure": {"cell": {"a": 8.826, "b": 8.867, "c": 10.777, "alpha": 77.82, "beta": 67.13, "gamma": 85.99}, "sites": [["C", "2i", 0.0071, 0.3546, 0.126], ["C", "2i", 0.0098, 0.7122, 0.4014], ["C", "2i", 0.0252, 0.4261, 0.7615], ["C", "2i", 0.0788, 0.4678, 0.1637], ["C", "2i", 0.1007, 0.8369, 0.5445], ["C", "2i", 0.105, 0.2435, 0.0551], ["C", "2i", 0.1195, 0.8254, 0.412], ["C", "2i", 0.199, 0.9377, 0.564], ["C", "2i", 0.1965, 0.4333, 0.7255], ["C", "2i", 0.2364, 0.9188, 0.2988], ["C", "2i", 0.2507, 0.4631, 0.1297], ["C", "2i", 0.261, 0.5514, 0.7636], ["C", "2i", 0.2711, 0.2437, 0.024], ["C", "2i", 0.3073, 0.3233, 0.6622], ["C", "2i", 0.3162, 0.0295, 0.4506], ["C", "2i", 0.3339, 0.0204, 0.3185], ["C", "2i", 0.3441, 0.3539, 0.0616], ["C", "2i", 0.4315, 0.5653, 0.7282], ["C", "2i", 0.4648, 0.5394, 0.3395], ["C", "2i", 0.4722, 0.3366, 0.6306], ["H", "2i", 0.0055, 0.7674, 0.6304], ["H", "2i", 0.047, 0.1581, 0.0285], ["H", "2i", 0.1486, 0.7387, 0.1903], ["H", "2i", 0.1833, 0.9459, 0.6674], ["H", "2i", 0.2064, 0.7277, 0.8726], ["H", "2i", 0.2534, 0.9153, 0.1941], ["H", "2i", 0.259, 0.2289, 0.639], ["H", "2i", 0.3073, 0.5453, 0.1602], ["H", "2i", 0.346, 0.1561, 0.9722], ["H", "2i", 0.333, 0.5256, 0.3719], ["H", "2i", 0.3941, 0.1083, 0.4647], ["H", "2i", 0.4269, 0.0893, 0.2297], ["H", "2i", 0.475, 0.3475, 0.0389], ["H", "2i", 0.444, 0.7472, 0.4192], ["H", "2i", 0.4772, 0.6589, 0.755], ["O", "2i", 0.1021, 0.3563, 0.4983], ["N", "2i", 0.0468, 0.6869, 0.2701], ["N", "2i", 0.1577, 0.6492, 0.8367], ["Cl", "2i", 0.2806, 0.8587, 0.9671]], "relaxed_in": "r²SCAN+rVV10", "starting_structure": "a measured one from the Crystallography Open Database"}, "ground_state": {"method": "r²SCAN+rVV10", "program": "our DFT code", "energy_above_hull_meV_per_atom": 184, "magnetic_order": "none"}, "notes_on_the_results": {"notes": ["The basins leave out 2% of the cell, where the density is under 0.001 electrons per bohr³.", "The remaining notes are on the crystal's structure and ground state.", "In our tests on crystals of molecules, so narrow a gap in r²SCAN+rVV10 was typically 25 to 40% narrower than HSE06's, which may itself be too narrow."]}, "run_times": {"this_property": ["Our DFT code, r²SCAN+rVV10 single point with Bader charges (78 atoms, 60 k-points): 93 s on 16 vCPUs (Intel Xeon)."]}}